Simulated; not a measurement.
{"formula": "Mn5W(PO4)6", "space_group": "P1", "property": "band gap", "method": {"name": "HSE06, without phonons or spin–orbit coupling, but for the values that name the coupling", "program": "dft", "known_error": "In our tests on 44 magnetic insulators of 3d metals, HSE06 missed the measured gap, mostly an edge of absorption, by 0.7 eV on average, and was usually too wide."}, "notes": ["The least direct gap is taken within one spin.", "HSE06 can hold up moments and open a false gap in a compound that is really a metal, as many with one d electron or a mixed valence are.", "That is with the moments along c, and is only an estimate, since a magnet's band edges may be other states in the two methods.", "Coordinates of k are in the reciprocal axes of the conventional cell.", "The remaining notes are on the crystal's structure and ground state.", "r²SCAN+U can choose the wrong magnetic order, or give one to a crystal that really has none.", "With a U, an order of the d orbitals can distort a crystal far more than it really does."], "caution": "The crystal's structure or ground state is in some doubt; see the notes after the results.", "structure": {"cell": {"a": 8.543, "b": 8.557, "c": 8.663, "alpha": 91.52, "beta": 118.24, "gamma": 119.57}, "sites": [["Mn", "1a", 0, 0, 0], ["Mn", "1a", 0.005, 0.5147, 0.5007], ["Mn", "1a", 0.4213, 0.7986, 0.2083], ["Mn", "1a", 0.7117, 0.6563, 0.3531], ["Mn", "1a", 0.7505, 0.1722, 0.8887], ["W", "1a", 0.4192, 0.2967, 0.7107], ["P", "1a", 0.205, 0.8932, 0.3985], ["P", "1a", 0.2148, 0.4027, 0.3154], ["P", "1a", 0.497, 0.1967, 0.1037], ["P", "1a", 0.5157, 0.7097, 0.9047], ["P", "1a", 0.9128, 0.1213, 0.605], ["P", "1a", 0.92, 0.6056, 0.808], ["O", "1a", 0.0284, 0.7274, 0.4149], ["O", "1a", 0.0479, 0.2379, 0.1273], ["O", "1a", 0.0916, 0.4622, 0.3503], ["O", "1a", 0.0933, 0.9537, 0.247], ["O", "1a", 0.1051, 0.6119, 0.9647], ["O", "1a", 0.1607, 0.1939, 0.6923], ["O", "1a", 0.2667, 0.1373, 0.0258], ["O", "1a", 0.307, 0.3248, 0.4757], ["O", "1a", 0.3074, 0.6765, 0.7559], ["O", "1a", 0.3489, 0.0596, 0.5947], ["O", "1a", 0.3602, 0.8611, 0.3964], ["O", "1a", 0.4094, 0.5591, 0.322], ["O", "1a", 0.5265, 0.5435, 0.8333], ["O", "1a", 0.5334, 0.0442, 0.1399], ["O", "1a", 0.5379, 0.2405, 0.9391], ["O", "1a", 0.5483, 0.6996, 0.0907], ["O", "1a", 0.6579, 0.388, 0.2594], ["O", "1a", 0.7052, 0.9004, 0.9263], ["O", "1a", 0.7084, 0.4028, 0.7622], ["O", "1a", 0.7781, 0.9305, 0.4569], ["O", "1a", 0.8814, 0.112, 0.7639], ["O", "1a", 0.8929, 0.7614, 0.847], ["O", "1a", 0.8946, 0.2739, 0.5323], ["O", "1a", 0.8975, 0.5929, 0.6201]], "relaxed_in": "r²SCAN+U (U = 1.7 eV on Mn and 3 eV on W)", "starting_structure": "a calculated one from the Materials Project"}, "values": {"band_gap_eV": 1.66, "gap_type": "between opposite spins", "valence_top_at": "zone-boundary point k = (0, 0, 0.5)", "conduction_bottom_at": "zone-boundary point k = (0, 0.5, −0.5)", "least_direct_gap_eV": 1.94, "least_direct_gap_at": "zone-boundary point k = (0.5, −0.5, 0)", "band_gap_with_spin_orbit_eV": 1.66, "sizes_of_the_largest_moments_within_atomic_spheres_μB": {"Mn": 4.3}}, "ground_state": {"method": "r²SCAN+U", "program": "dft", "energy_above_hull_meV_per_atom": 54, "band_gap_eV": 0.4, "band_gap_with_spin_orbit_eV": 0.4, "magnetic_order": "ferrimagnetic", "kind_of_order_is_decided_in_this_method": false}, "notes_on_the_results": {"notes": ["The valence top is in the minority spin, and the conduction bottom in the other.", "Spin–orbit coupling doesn't change the gap in r²SCAN+U on this structure, and so is taken not to change HSE06's.", "The remaining notes are on the crystal's structure and ground state.", "The crystal's relaxation began in space group R3 with 36 atoms in the primitive cell, and didn't keep that symmetry."]}, "run_times": {"this_property": ["HSE06 single point with band energies (36 atoms, 3×3×3 k-mesh, bands at 9 k-points, spin-polarised): 2.0 min on 32 vCPUs (AMD EPYC)."]}}